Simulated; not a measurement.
{"formula": "MgIn6WO12", "space_group": "P-1", "property": "band gap and magnetic moments under pressure", "method": {"name": "r²SCAN+U (U = 3 eV on W), from cells of slightly less and more volume with the shape and atoms relaxed, at 0 K", "program": "dft", "known_error": "In our tests of r²SCAN on nine mostly stiff crystals without moments, the gap's dE/d ln V was on average 1.0 eV from the measured one and its dE/dP 7 meV per GPa, though a soft crystal's error per GPa can be many times that, and those tests say nothing of a magnet's slopes."}, "notes": ["The slopes leave out spin–orbit coupling, which can change them.", "The remaining notes are on the crystal's structure and ground state.", "The crystal's structure is within 0.1 Å of space group R-3.", "The gap in r²SCAN+U may be too narrow, but a U on Mo or W can also open a gap in a crystal that is really a metal.", "The magnetic orders were compared without spin–orbit coupling, which is strong on W, and can change which is lowest.", "r²SCAN+U can choose the wrong magnetic order, or give one to a crystal that really has none.", "With a U, an order of the d orbitals can distort a crystal far more than it really does."], "caution": "The crystal's structure or ground state is in some doubt; see the notes after the results.", "structure": {"cell": {"a": 6.303, "b": 6.316, "c": 6.351, "alpha": 92.33, "beta": 91.85, "gamma": 91.74}, "sites": [["Mg", "1a", 0, 0, 0], ["In", "2i", 0.0569, 0.7613, 0.574], ["In", "2i", 0.2414, 0.4252, 0.9444], ["In", "2i", 0.4253, 0.9418, 0.2377], ["W", "1h", 0.5, 0.5, 0.5], ["O", "2i", 0.0433, 0.6879, 0.8964], ["O", "2i", 0.0967, 0.9524, 0.3101], ["O", "2i", 0.1993, 0.4241, 0.5811], ["O", "2i", 0.3079, 0.0959, 0.9568], ["O", "2i", 0.424, 0.8046, 0.5679], ["O", "2i", 0.4302, 0.5866, 0.1918]], "relaxed_in": "r²SCAN+U (U = 3 eV on W)", "starting_structure": "a calculated one from the Materials Project"}, "values": {"gap_slope_with_pressure_meV_per_GPa": 30.5, "gap_slope_with_log_volume_eV": -4.83, "least_direct_gap_slope_with_log_volume_eV": -4.76, "log_moment_slope_with_log_volume": 0.09, "hydrostatic_bulk_modulus_GPa": 158}, "ground_state": {"method": "r²SCAN+U", "program": "dft", "energy_above_hull_meV_per_atom": 57, "band_gap_eV": 0.6, "band_gap_with_spin_orbit_eV": 0.56, "magnetic_order": "antiferromagnetic"}, "notes_on_the_results": {"notes": ["With 2% less and more volume (steps of 0.02 in ln V), and the shape and atoms relaxed, in the same magnetic order, the pressure changes by +3.32 and −3.01 GPa, which is a bulk modulus of 158 GPa. Each 1% of volume changes a by 0.35%, b by 0.30% and c by 0.32%, and the angles too.", "The r²SCAN+U gap changes by +96 meV when squeezed and by −98 meV when stretched, so dE/d ln V is −4.83 eV and dE/dP is 30.5 meV per GPa.", "The least direct gap changes by +94 meV when squeezed and by −97 meV when stretched, so its dE/d ln V is −4.76 eV and its dE/dP is 30.1 meV per GPa.", "The integral of the spin density's size, which is 0.11 μB per atom, changes by −0.17% when squeezed and by +0.18% when stretched, so d ln m/d ln V is 0.09.", "The remaining notes are on the crystal's structure and ground state.", "The crystal's relaxation began in space group R-3 with 20 atoms in the primitive cell, and didn't keep that symmetry.", "Learned potentials relaxed some other structures of this formula and put them higher, and DFT didn't calculate them, so one may still be lower.", "The lowest calculated mixture of competing phases rests on the fitted energy of W, with which that metal's compounds are usually off by 0.1 eV for each of its atoms, and seldom by over 0.3. Alloys and other metal-rich compounds of W are left out in r²SCAN+U, and one of them might lower the mixture."]}, "run_times": {"this_property": ["r²SCAN+U relaxation in a fixed cell, 9 runs (40 atoms, 72 k-points, spin-polarised): from 66 s (4 steps) to 4.6 min (5 steps) on 16 vCPUs, summing to 22 min.", "r²SCAN+U single point with band energies, 3 runs (40 atoms, 72 k-points, bands at 37 k-points, spin-polarised): 71 s to 1.8 min each on 16 vCPUs (Intel Xeon), summing to 4.3 min.", "Together these used 7.0 vCPU-hours."]}}